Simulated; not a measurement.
{"formula": "ZnInF5", "space_group": "C2/c", "property": "electric field gradients and quadrupole couplings", "method": {"name": "r²SCAN", "program": "dft", "known_error": "In our tests on 74 crystals, 83 quadrupole couplings of various elements lay typically 10% from the measured ones, and within 25% four times in five, though small ones can be far off."}, "notes": ["The gradients are for atoms at rest. Vzz is the tensor's principal value of largest size. A coupling is the size of eQVzz/h, for the isotope's tabulated quadrupole moment Q (Stone, IAEA, INDC(NDS)-0833, 2021). A site's number counts its element's sites in the structure's order.", "Spin–orbit coupling is left out, which can move the gradients at and beside In. In our tests it moved some heavy elements' by next to nothing, and Bi's in Bi₂Se₃ by over half.", "The remaining notes are on the crystal's structure and ground state.", "The gap of a halide in r²SCAN is typically 25 to 35% too narrow, by our tests."], "structure": {"cell": {"a": 8.727, "b": 6.372, "c": 7.867, "beta": 116.87}, "sites": [["Zn", "4e", 0, 0.482, 0.25], ["In", "4a", 0, 0, 0], ["F", "4e", 0, 0.1262, 0.25], ["F", "8f", 0.0355, 0.3082, 0.9517], ["F", "8f", 0.2583, 0.0605, 0.6504]], "relaxed_in": "r²SCAN", "starting_structure": "a guess, made by putting other elements into a known structure and scaling its cell"}, "values": {"sites": {"Zn": {"Vzz_1e21_V_per_m2": -6.56, "asymmetry": 0.22, "isotope": "67Zn", "quadrupole_coupling_size_MHz": 19.4, "highest_NQR_line_MHz": 5.75}, "In": {"Vzz_1e21_V_per_m2": 8.27, "asymmetry": 0.47, "Vzz_axis": "at 80° to its shortest bond (to F)", "isotope": "115In", "quadrupole_coupling_size_MHz": 154, "highest_NQR_line_MHz": 25.3}, "F1": {"Vzz_1e21_V_per_m2": -9.05, "asymmetry": 0.71}, "F2": {"Vzz_1e21_V_per_m2": 10.8, "asymmetry": 0.41}, "F3": {"Vzz_1e21_V_per_m2": 13.8, "asymmetry": 0.04}}}, "ground_state": {"method": "r²SCAN", "program": "dft", "energy_above_hull_meV_per_atom": 62, "magnetic_order": "none"}, "notes_on_the_results": {"notes": ["By Löwdin's projections, In's p orbital along the axis of Vzz holds 0.31 electrons, and the two across it 0.32 each on average. These counts move charge from anions to cations, so they compare only between sites with like neighbours, and to about 0.03 electron. In our tests an imbalance of under 0.2 electron followed the gradient poorly."]}, "run_times": {"this_property": ["r²SCAN single point with electric field gradients (14 atoms, 192 k-points): 18 s on 4 vCPUs (AMD EPYC).", "r²SCAN single point (14 atoms, 192 k-points): 21 s on 4 vCPUs (AMD EPYC).", "Together these used 2.6 vCPU-minutes."]}}